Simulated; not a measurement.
{"formula": "MgIn2Se4", "space_group": "R-3m", "property": "band gap", "method": {"name": "HSE06, without phonons or spin–orbit coupling, but for the values that name the coupling", "program": "dft", "known_error": "In our tests on 150 semiconductors to which it gave 1 to 4 eV, HSE06 missed the measured gap by 0.3 eV on average, and was up to about 1 eV too narrow in ionic ones."}, "notes": ["The change that spin–orbit coupling makes to the gap is from HSE06 made self-consistent with it.", "In our tests on 16 gaps under 4 eV, HSE06 with the coupling was 0.2 eV narrower than measured on average, and it can be 1 eV narrower in an ionic crystal.", "Coordinates of k are in the reciprocal axes of the conventional cell."], "values": {"band_gap_eV": 1.29, "gap_type": "direct", "valence_top_at": "Γ", "conduction_bottom_at": "Γ", "least_direct_gap_eV": 1.29, "band_gap_with_spin_orbit_eV": 1.15, "least_direct_gap_with_spin_orbit_eV": 1.15}, "structure": {"cell": {"a": 4.067, "c": 39.796}, "sites": [["Mg", "3a", 0, 0, 0], ["In", "6c", 0, 0, 0.2366], ["Se", "6c", 0, 0, 0.1273], ["Se", "6c", 0, 0, 0.2994]], "relaxed_in": "r²SCAN+rVV10", "starting_structure": "a calculated one from the Materials Project"}, "ground_state": {"method": "r²SCAN+rVV10", "program": "dft", "energy_above_hull_meV_per_atom": 0, "band_gap_eV": 0.85, "magnetic_order": "none"}, "notes_on_the_results": {"notes": ["The valence bands are as high at a point near k = (0, 0.09, 0.44), to within 0.01 eV."]}, "run_times": {"this_property": ["HSE06 single point with band energies (7 atoms, 100 k-points, bands at 3 k-points): 44 s on 16 vCPUs (Intel Xeon).", "r²SCAN+SOC single point with band energies (7 atoms, 100 k-points, with a search for the band edges over many further k-points): 13 s on 16 vCPUs (AMD EPYC).", "HSE06+SOC single point with band energies (7 atoms, 100 k-points, bands at 1 k-point): 2.2 min on 32 vCPUs (AMD EPYC).", "r²SCAN single point, 2 runs (7 atoms): 6 s (64 k-points) and 9 s (256 k-points) on 4 vCPUs (AMD EPYC).", "r²SCAN single point with band energies, 2 runs (7 atoms, 128 k-points): 9 s (bands at 14 k-points) and 15 s (bands at 88 k-points) on 4 vCPUs (AMD EPYC).", "Together these used 87 vCPU-minutes."]}}